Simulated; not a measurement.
{"material": "amorphous Al₀.₅B₀.₅O₀.₉₁N₀.₃₉ on GaN", "family": "amorphous insulators on GaN and silicon carbide", "design": {"channel": "GaN", "host": "Al", "guest": "B", "share": 0.5, "nitrogen": 0.3}, "what": "one periodic stack of amorphous Al₀.₅B₀.₅O₀.₉₁N₀.₃₉ and GaN(0001), with two interfaces", "formula": "Al31Ga120B31H18N146O63", "method": "Quenched from the melt with the learned potential PET-MAD, and partly relaxed in r²SCAN with the channel's inner planes held. The barriers use this stack's line-up, HSE06 edges for the channel, and dielectric-dependent PBE0 edges for the vibrating glass. The channel is two mirrored halves, whose backs are capped with hydrogen and face each other across a gap.", "check_against_measurements": {"summary": "Barriers for holes were compared with 18 photoemission values from three groups, mostly of simple oxides on GaN. A change of insulator within one group's values was 0.63 eV off, against 1.03 eV for predicting no change, but among the metal oxides alone it was hardly better than predicting no change. Barriers for electrons failed the same check (1.6 eV off, no better than no change), and oxynitrides, the interface's own dipole and the other properties are unchecked.", "properties": {"barrier for holes": {"bar": "missed, with an error in a change of 0.63 eV, where 0.5 was allowed and predicting no change gives 1.03", "least_change_taken_as_resolved": "0.65 eV"}}, "failed": {"barrier for electrons": "an error in a change of 1.63 eV, against a bar of 0.50 and 1.60 for predicting no change"}}, "known_limit": "Against 12 measured cases on GaN and SiC, ten of this method's conduction edges were within about 0.8 eV, as often high as low. MgO's was about 3 eV too low, and that of an oxide of Al and Ti 1.5 eV too high. So a change in the barrier for electrons between insulators was no better than predicting none.", "caveats": ["By our own rule, a cell is partly crystallised if its cations' strongest Bragg peak is over half a perfect crystal's. Glassy ones have 0.15 to 0.4 of it, and some lie between.", "The hybrid's gaps of these glasses can miss those of real films by about 2 eV either way. Silica's is 9.9 eV against a measured 8.9 (Afanas'ev and Stesmans, 2000), and MgO's barriers on GaN are 2.3 eV for holes and 0.1 for electrons, against a measured 1.2 and 2.8 (Supardan and colleagues, 2019)."], "against_photoemission": "This very pair wasn't compared. In the check's Al₂O₃ on GaN, the insulator's conduction edge over the channel's valence edge is 0.13 eV above the median of 3 series of measurements (whose values span 0.8 eV), and the barrier for holes is within 0.1 eV of the median of 2 series of measurements (whose values span 0.8 eV). In the check's Al₀.₆₄Ti₀.₃₆O₁.₆₈ on GaN, the insulator's conduction edge over the channel's valence edge is 1.55 eV above one group's measured value, and the barrier for holes is 0.66 eV above one group's measured value. Nitrogen moves the valence edge, and this design may miss by another amount.", "quench_ps": 13.8, "partly_crystallised": false, "strongest_bragg_peak_of_the_cations": 0.119, "barriers_ev": {"electrons": 3.428, "holes": 0.217}, "r2scan_gap_at_one_k_point_ev": 0.405, "largest_force_left_ev_angstrom": 0.098, "structure_from_learned_potential": {"lattice_angstrom": [[9.567, 5.524, 0.0], [-9.567, 5.524, 0.0], [0.0, 0.0, 47.588]], "sites_fractional": [["Ga", 0.002, 0.5041, 0.5884], ["Ga", 0.1647, 0.8285, 0.5893], ["Ga", 0.9949, 0.9938, 0.5928], ["Ga", 0.1656, 0.3412, 0.5899], ["Ga", 0.3384, 0.6643, 0.5889], ["Ga", 0.3234, 0.1578, 0.5883], ["Ga", 0.5004, 0.4973, 0.5888], ["Ga", 0.6671, 0.8317, 0.5925], ["Ga", 0.4975, 0.9935, 0.5893], ["Ga", 0.6636, 0.3297, 0.5814], ["Ga", 0.8322, 0.6666, 0.5876], ["Ga", 0.8405, 0.1699, 0.5901], ["N", 0.1718, 0.6677, 0.5755], ["N", 0.3331, 0.9974, 0.5759], ["N", 0.1578, 0.1649, 0.5775], ["N", 0.3364, 0.4977, 0.5753], ["N", 0.5039, 0.8325, 0.5757], ["N", 0.4945, 0.3262, 0.575], ["N", 0.6646, 0.6651, 0.5763], ["N", 0.8341, 0.9987, 0.5774], ["N", 0.6664, 0.1623, 0.5774], ["N", 0.829, 0.4975, 0.5746], ["N", 0.0009, 0.8331, 0.5764], ["N", 0.9985, 0.3372, 0.5748], ["Ga", 0.1681, 0.6673, 0.5348], ["Ga", 0.3336, 0.9996, 0.5348], ["Ga", 0.1638, 0.1662, 0.5357], ["Ga", 0.3331, 0.4996, 0.5347], ["Ga", 0.5009, 0.8325, 0.5351], ["Ga", 0.4975, 0.3327, 0.5337], ["Ga", 0.6659, 0.6672, 0.5351], ["Ga", 0.8336, 0.999, 0.536], ["Ga", 0.667, 0.1638, 0.5344], ["Ga", 0.8347, 0.5014, 0.5335], ["Ga", 0.001, 0.8346, 0.535], ["Ga", 0.0, 0.3339, 0.5345], ["N", 0.0, 0.5, 0.5216], ["N", 0.1667, 0.8333, 0.5216], ["N", 0.0, 0.0, 0.5216], ["N", 0.1667, 0.3333, 0.5216], ["N", 0.3333, 0.6667, 0.5216], ["N", 0.3333, 0.1667, 0.5216], ["N", 0.5, 0.5, 0.5216], ["N", 0.6667, 0.8333, 0.5216], ["N", 0.5, 0.0, 0.5216], ["N", 0.6667, 0.3333, 0.5216], ["N", 0.8333, 0.6667, 0.5216], ["N", 0.8333, 0.1667, 0.5216], ["Ga", 0.0, 0.5, 0.4804], ["Ga", 0.1667, 0.8333, 0.4804], ["Ga", 0.0, 0.0, 0.4804], ["Ga", 0.1667, 0.3333, 0.4804], ["Ga", 0.3333, 0.6667, 0.4804], ["Ga", 0.3333, 0.1667, 0.4804], ["Ga", 0.5, 0.5, 0.4804], ["Ga", 0.6667, 0.8333, 0.4804], ["Ga", 0.5, 0.0, 0.4804], ["Ga", 0.6667, 0.3333, 0.4804], ["Ga", 0.8333, 0.6667, 0.4804], ["Ga", 0.8333, 0.1667, 0.4804], ["N", 0.1667, 0.6667, 0.467], ["N", 0.3333, 1.0, 0.467], ["N", 0.1667, 0.1667, 0.467], ["N", 0.3333, 0.5, 0.467], ["N", 0.5, 0.8333, 0.467], ["N", 0.5, 0.3333, 0.467], ["N", 0.6667, 0.6667, 0.467], ["N", 0.8333, 1.0, 0.467], ["N", 0.6667, 0.1667, 0.467], ["N", 0.8333, 0.5, 0.467], ["N", 0.0, 0.8333, 0.467], ["N", 1.0, 0.3333, 0.467], ["Ga", 0.1667, 0.6667, 0.4259], ["Ga", 0.3333, 1.0, 0.4259], ["Ga", 0.1667, 0.1667, 0.4259], ["Ga", 0.3333, 0.5, 0.4259], ["Ga", 0.5, 0.8333, 0.4259], ["Ga", 0.5, 0.3333, 0.4259], ["Ga", 0.6667, 0.6667, 0.4259], ["Ga", 0.8333, 1.0, 0.4259], ["Ga", 0.6667, 0.1667, 0.4259], ["Ga", 0.8333, 0.5, 0.4259], ["Ga", 0.0, 0.8333, 0.4259], ["Ga", 1.0, 0.3333, 0.4259], ["N", 0.0, 0.5, 0.4124], ["N", 0.1667, 0.8333, 0.4124], ["N", 0.0, 0.0, 0.4124], ["N", 0.1667, 0.3333, 0.4124], ["N", 0.3333, 0.6667, 0.4124], ["N", 0.3333, 0.1667, 0.4124], ["N", 0.5, 0.5, 0.4124], ["N", 0.6667, 0.8333, 0.4124], ["N", 0.5, 0.0, 0.4124], ["N", 0.6667, 0.3333, 0.4124], ["N", 0.8333, 0.6667, 0.4124], ["N", 0.8333, 0.1667, 0.4124], ["Ga", 0.0, 0.5, 0.3713], ["Ga", 0.1667, 0.8333, 0.3713], ["Ga", 0.0, 0.0, 0.3713], ["Ga", 0.1667, 0.3333, 0.3713], ["Ga", 0.3333, 0.6667, 0.3713], ["Ga", 0.3333, 0.1667, 0.3713], ["Ga", 0.5, 0.5, 0.3713], ["Ga", 0.6667, 0.8333, 0.3713], ["Ga", 0.5, 0.0, 0.3713], ["Ga", 0.6667, 0.3333, 0.3713], ["Ga", 0.8333, 0.6667, 0.3713], ["Ga", 0.8333, 0.1667, 0.3713], ["N", 0.1667, 0.6667, 0.3578], ["N", 0.3333, 1.0, 0.3578], ["N", 0.1667, 0.1667, 0.3578], ["N", 0.3333, 0.5, 0.3578], ["N", 0.5, 0.8333, 0.3578], ["N", 0.5, 0.3333, 0.3578], ["N", 0.6667, 0.6667, 0.3578], ["N", 0.8333, 1.0, 0.3578], ["N", 0.6667, 0.1667, 0.3578], ["N", 0.8333, 0.5, 0.3578], ["N", 0.0, 0.8333, 0.3578], ["N", 1.0, 0.3333, 0.3578], ["H", 0.3333, 1.0, 0.3364], ["H", 0.1667, 0.1667, 0.3364], ["H", 0.3333, 0.5, 0.3364], ["H", 0.5, 0.8333, 0.3364], ["H", 0.6667, 0.6667, 0.3364], ["H", 0.6667, 0.1667, 0.3364], ["H", 0.8333, 0.5, 0.3364], ["H", 0.0, 0.8333, 0.3364], ["H", 1.0, 0.3333, 0.3364], ["Ga", 0.0144, 0.5086, 0.0006], ["Ga", 0.1729, 0.8427, 0.9981], ["Ga", 0.0055, 0.0071, 0.9975], ["Ga", 0.1831, 0.3377, 0.0014], ["Ga", 0.3467, 0.6761, 0.001], ["Ga", 0.3368, 0.1666, 0.9999], ["Ga", 0.4856, 0.4883, 0.001], ["Ga", 0.6659, 0.8348, 0.0021], ["Ga", 0.5043, 0.005, 0.0021], ["Ga", 0.678, 0.3348, 0.0023], ["Ga", 0.8378, 0.6699, 0.0008], ["Ga", 0.8333, 0.1634, 0.001], ["N", 0.1761, 0.6757, 0.0129], ["N", 0.3351, 0.0012, 0.0153], ["N", 0.1701, 0.1665, 0.0139], ["N", 0.3361, 0.5087, 0.0162], ["N", 0.5065, 0.8409, 0.0153], ["N", 0.508, 0.3342, 0.0125], ["N", 0.662, 0.6611, 0.0111], ["N", 0.8352, 0.9987, 0.0137], ["N", 0.6719, 0.1689, 0.0153], ["N", 0.8437, 0.5055, 0.0138], ["N", 0.0037, 0.8388, 0.012], ["N", 0.0078, 0.3347, 0.0106], ["Ga", 0.1686, 0.6692, 0.0543], ["Ga", 0.3329, 0.9996, 0.0551], ["Ga", 0.1667, 0.1655, 0.0546], ["Ga", 0.3336, 0.5014, 0.0561], ["Ga", 0.5004, 0.8344, 0.0556], ["Ga", 0.5003, 0.3325, 0.0546], ["Ga", 0.6659, 0.6657, 0.0543], ["Ga", 0.8343, 0.9999, 0.0547], ["Ga", 0.6667, 0.1662, 0.0556], ["Ga", 0.835, 0.5011, 0.055], ["Ga", 0.0021, 0.8354, 0.0538], ["Ga", 0.0013, 0.3336, 0.0542], ["N", 0.0, 0.5, 0.068], ["N", 0.1667, 0.8333, 0.068], ["N", 0.0, 0.0, 0.068], ["N", 0.1667, 0.3333, 0.068], ["N", 0.3333, 0.6667, 0.068], ["N", 0.3333, 0.1667, 0.068], ["N", 0.5, 0.5, 0.068], ["N", 0.6667, 0.8333, 0.068], ["N", 0.5, 0.0, 0.068], ["N", 0.6667, 0.3333, 0.068], ["N", 0.8333, 0.6667, 0.068], ["N", 0.8333, 0.1667, 0.068], ["Ga", 0.0, 0.5, 0.1092], ["Ga", 0.1667, 0.8333, 0.1092], ["Ga", 0.0, 0.0, 0.1092], ["Ga", 0.1667, 0.3333, 0.1092], ["Ga", 0.3333, 0.6667, 0.1092], ["Ga", 0.3333, 0.1667, 0.1092], ["Ga", 0.5, 0.5, 0.1092], ["Ga", 0.6667, 0.8333, 0.1092], ["Ga", 0.5, 0.0, 0.1092], ["Ga", 0.6667, 0.3333, 0.1092], ["Ga", 0.8333, 0.6667, 0.1092], ["Ga", 0.8333, 0.1667, 0.1092], ["N", 0.1667, 0.6667, 0.1226], ["N", 0.3333, 1.0, 0.1226], ["N", 0.1667, 0.1667, 0.1226], ["N", 0.3333, 0.5, 0.1226], ["N", 0.5, 0.8333, 0.1226], ["N", 0.5, 0.3333, 0.1226], ["N", 0.6667, 0.6667, 0.1226], ["N", 0.8333, 1.0, 0.1226], ["N", 0.6667, 0.1667, 0.1226], ["N", 0.8333, 0.5, 0.1226], ["N", 0.0, 0.8333, 0.1226], ["N", 1.0, 0.3333, 0.1226], ["Ga", 0.1667, 0.6667, 0.1637], ["Ga", 0.3333, 1.0, 0.1637], ["Ga", 0.1667, 0.1667, 0.1637], ["Ga", 0.3333, 0.5, 0.1637], ["Ga", 0.5, 0.8333, 0.1637], ["Ga", 0.5, 0.3333, 0.1637], ["Ga", 0.6667, 0.6667, 0.1637], ["Ga", 0.8333, 1.0, 0.1637], ["Ga", 0.6667, 0.1667, 0.1637], ["Ga", 0.8333, 0.5, 0.1637], ["Ga", 0.0, 0.8333, 0.1637], ["Ga", 1.0, 0.3333, 0.1637], ["N", 0.0, 0.5, 0.1772], ["N", 0.1667, 0.8333, 0.1772], ["N", 0.0, 0.0, 0.1772], ["N", 0.1667, 0.3333, 0.1772], ["N", 0.3333, 0.6667, 0.1772], ["N", 0.3333, 0.1667, 0.1772], ["N", 0.5, 0.5, 0.1772], ["N", 0.6667, 0.8333, 0.1772], ["N", 0.5, 0.0, 0.1772], ["N", 0.6667, 0.3333, 0.1772], ["N", 0.8333, 0.6667, 0.1772], ["N", 0.8333, 0.1667, 0.1772], ["Ga", 0.0, 0.5, 0.2183], ["Ga", 0.1667, 0.8333, 0.2183], ["Ga", 0.0, 0.0, 0.2183], ["Ga", 0.1667, 0.3333, 0.2183], ["Ga", 0.3333, 0.6667, 0.2183], ["Ga", 0.3333, 0.1667, 0.2183], ["Ga", 0.5, 0.5, 0.2183], ["Ga", 0.6667, 0.8333, 0.2183], ["Ga", 0.5, 0.0, 0.2183], ["Ga", 0.6667, 0.3333, 0.2183], ["Ga", 0.8333, 0.6667, 0.2183], ["Ga", 0.8333, 0.1667, 0.2183], ["N", 0.1667, 0.6667, 0.2318], ["N", 0.3333, 1.0, 0.2318], ["N", 0.1667, 0.1667, 0.2318], ["N", 0.3333, 0.5, 0.2318], ["N", 0.5, 0.8333, 0.2318], ["N", 0.5, 0.3333, 0.2318], ["N", 0.6667, 0.6667, 0.2318], ["N", 0.8333, 1.0, 0.2318], ["N", 0.6667, 0.1667, 0.2318], ["N", 0.8333, 0.5, 0.2318], ["N", 0.0, 0.8333, 0.2318], ["N", 1.0, 0.3333, 0.2318], ["H", 0.3333, 1.0, 0.2532], ["H", 0.1667, 0.1667, 0.2532], ["H", 0.3333, 0.5, 0.2532], ["H", 0.5, 0.8333, 0.2532], ["H", 0.6667, 0.6667, 0.2532], ["H", 0.6667, 0.1667, 0.2532], ["H", 0.8333, 0.5, 0.2532], ["H", 0.0, 0.8333, 0.2532], ["H", 1.0, 0.3333, 0.2532], ["N", 0.7719, 0.8077, 0.9145], ["N", 0.3193, 0.5224, 0.6687], ["O", 0.4861, 0.0229, 0.9639], ["N", 0.1342, 0.0719, 0.8789], ["O", 0.7533, 0.345, 0.9647], ["O", 0.672, 0.0999, 0.7725], ["O", 0.5267, 0.3722, 0.6708], ["O", 0.7845, 0.268, 0.922], ["O", 0.7399, 0.662, 0.8149], ["O", 0.9937, 0.9473, 0.6331], ["Al", 0.6038, 0.9397, 0.793], ["Al", 0.8814, 0.7842, 0.8349], ["O", 0.8478, 0.3161, 0.8237], ["B", 0.6034, 0.1507, 0.7562], ["B", 0.7651, 0.2384, 0.9494], ["B", 0.3818, 0.1385, 0.7445], ["O", 0.8764, 0.4441, 0.8646], ["O", 0.8747, 0.7069, 0.6805], ["Al", 0.3193, 0.8131, 0.6412], ["Al", 0.8494, 0.5366, 0.6887], ["Al", 0.7525, 0.9684, 0.8556], ["N", 0.9766, 0.0251, 0.9596], ["B", 0.8997, 0.4431, 0.8363], ["O", 0.7766, 0.8568, 0.6859], ["O", 0.6409, 0.8389, 0.9618], ["N", 0.2285, 0.8646, 0.9575], ["O", 0.6432, 0.3824, 0.8244], ["O", 0.1814, 0.7375, 0.8419], ["Al", 0.8073, 0.0668, 0.7511], ["N", 0.1188, 0.268, 0.8314], ["O", 0.8271, 0.6584, 0.6271], ["Al", 0.5462, 0.3086, 0.8534], ["Al", 0.6347, 0.9645, 0.6475], ["B", 0.8388, 0.2242, 0.6556], ["B", 0.2607, 0.0523, 0.7012], ["Al", 0.652, 0.1144, 0.7058], ["O", 0.8078, 0.4673, 0.6549], ["N", 0.1647, 0.2648, 0.9336], ["B", 0.1636, 0.3426, 0.9078], ["B", 0.0211, 0.3146, 0.6397], ["O", 0.8803, 0.7148, 0.8689], ["O", 0.2015, 0.8656, 0.6284], ["O", 0.045, 0.5528, 0.9596], ["O", 0.6806, 0.0127, 0.8267], ["O", 0.5488, 0.6414, 0.7879], ["O", 0.0419, 0.8238, 0.8222], ["Al", 0.9726, 0.9048, 0.8835], ["B", 0.2791, 0.1123, 0.8796], ["N", 0.7226, 0.004, 0.7175], ["O", 0.4907, 0.96, 0.6288], ["Al", 0.7206, 0.6761, 0.7009], ["N", 0.3726, 0.2523, 0.8661], ["N", 0.3027, 0.1625, 0.6294], ["B", 0.6014, 0.6387, 0.8125], ["B", 0.2614, 0.5207, 0.6422], ["B", 0.5062, 0.7616, 0.9488], ["O", 0.3772, 0.167, 0.6894], ["N", 0.1891, 0.5197, 0.8127], ["O", 0.536, 0.6036, 0.8887], ["O", 0.8496, 0.6499, 0.9621], ["B", 0.8775, 0.566, 0.6353], ["Al", 0.6236, 0.3943, 0.7401], ["O", 0.2308, 0.7145, 0.7752], ["N", 0.3414, 0.6627, 0.6289], ["O", 0.4245, 0.8152, 0.808], ["Al", 0.2129, 0.8918, 0.9161], ["O", 0.0378, 0.849, 0.9138], ["N", 0.3435, 0.3639, 0.7034], ["B", 0.415, 0.3025, 0.6887], ["O", 0.2642, 0.0382, 0.7299], ["O", 0.8568, 0.5686, 0.9156], ["N", 0.8829, 0.2029, 0.6284], ["O", 0.5269, 0.6191, 0.8369], ["N", 0.9556, 0.2394, 0.7434], ["B", 0.4396, 0.8821, 0.6891], ["O", 0.9567, 0.484, 0.765], ["B", 0.3103, 0.3305, 0.9449], ["Al", 0.8054, 0.95, 0.9413], ["Al", 0.2967, 0.6808, 0.832], ["O", 0.6238, 0.4311, 0.8816], ["O", 0.058, 0.3657, 0.9019], ["Al", 0.451, 0.4088, 0.8932], ["O", 0.1994, 0.2837, 0.7454], ["O", 0.4793, 0.8168, 0.7623], ["N", 0.6854, 0.2533, 0.734], ["Al", 0.6018, 0.751, 0.7585], ["B", 0.2668, 0.4297, 0.6925], ["N", 0.1528, 0.3954, 0.6274], ["B", 0.633, 0.7464, 0.9006], ["O", 0.4268, 0.3791, 0.9295], ["B", 0.0633, 0.7162, 0.8288], ["N", 0.1382, 0.3973, 0.7078], ["N", 0.4823, 0.439, 0.6276], ["O", 0.3327, 0.1177, 0.9628], ["O", 0.9929, 0.5792, 0.6223], ["B", 0.3208, 0.312, 0.732], ["O", 0.1587, 0.9737, 0.6827], ["O", 0.9187, 0.1035, 0.9195], ["O", 0.2689, 0.3854, 0.8884], ["O", 0.3122, 0.8061, 0.6771], ["O", 0.9411, 0.4522, 0.7058], ["B", 0.5149, 0.6688, 0.8627], ["Al", 0.8733, 0.7301, 0.9283], ["Al", 0.4911, 0.6875, 0.6571], ["O", 0.3269, 0.3678, 0.9735], ["O", 0.802, 0.1321, 0.8712], ["B", 0.3557, 0.0072, 0.9606], ["Al", 0.7223, 0.178, 0.8432], ["Al", 0.2199, 0.6941, 0.9485], ["O", 0.4749, 0.9996, 0.7034], ["N", 0.3387, 0.0324, 0.8917], ["Al", 0.8067, 0.5381, 0.8803], ["N", 0.3734, 0.6874, 0.9614], ["B", 0.0228, 0.399, 0.6932], ["Al", 0.1648, 0.9899, 0.6463], ["Al", 0.8844, 0.359, 0.7408], ["O", 0.3844, 0.677, 0.8641], ["O", 0.8835, 0.9284, 0.8514], ["N", 0.9704, 0.3292, 0.6672], ["N", 0.6788, 0.8352, 0.6322], ["O", 0.4635, 0.0954, 0.7595], ["B", 0.6867, 0.9011, 0.6969], ["B", 0.0343, 0.1371, 0.9393], ["B", 0.3658, 0.7744, 0.7801], ["O", 0.7137, 0.5109, 0.7116], ["N", 0.9539, 0.5719, 0.8185], ["N", 0.5511, 0.8493, 0.6801], ["O", 0.2464, 0.7445, 0.9121], ["Al", 0.4007, 0.7799, 0.8942], ["O", 0.5617, 0.1556, 0.8601], ["O", 0.7373, 0.9149, 0.7744], ["O", 0.631, 0.8113, 0.8729], ["Al", 0.8276, 0.805, 0.6511], ["O", 0.7098, 0.1373, 0.6674], ["Al", 0.8902, 0.2291, 0.9009], ["Al", 0.1994, 0.24, 0.86], ["Al", 0.873, 0.5078, 0.948], ["B", 0.3913, 0.2974, 0.6314], ["B", 0.1543, 0.3901, 0.8213], ["B", 0.4651, 0.0466, 0.8794], ["B", 0.5467, 0.4829, 0.655], ["Al", 0.0832, 0.5624, 0.789], ["O", 0.5029, 0.951, 0.8844], ["O", 0.6058, 0.6135, 0.6665], ["O", 0.6266, 0.6924, 0.7278], ["N", 0.4271, 0.2839, 0.7432], ["O", 0.7833, 0.1398, 0.9628], ["O", 0.7071, 0.4864, 0.769], ["Al", 0.7641, 0.5102, 0.8022], ["O", 0.5202, 0.7665, 0.9191], ["B", 0.0957, 0.3032, 0.733]]}, "structure_after_r2scan": {"lattice_angstrom": [[9.567, 5.524, 0.0], [-9.567, 5.524, 0.0], [0.0, 0.0, 47.588]], "sites_fractional": [["Ga", 0.9993, 0.5024, 0.5895], ["Ga", 0.1636, 0.8297, 0.5892], ["Ga", 0.9942, 0.9941, 0.5935], ["Ga", 0.1625, 0.3392, 0.5904], ["Ga", 0.3375, 0.6622, 0.59], ["Ga", 0.3247, 0.1609, 0.5901], ["Ga", 0.4987, 0.4953, 0.5882], ["Ga", 0.669, 0.833, 0.593], ["Ga", 0.4949, 0.9917, 0.5896], ["Ga", 0.6621, 0.3292, 0.5821], ["Ga", 0.8302, 0.6662, 0.5882], ["Ga", 0.8375, 0.1686, 0.5902], ["N", 0.1698, 0.6666, 0.5763], ["N", 0.3319, 0.9981, 0.5761], ["N", 0.1577, 0.1652, 0.5779], ["N", 0.3332, 0.4965, 0.5753], ["N", 0.5022, 0.8305, 0.5761], ["N", 0.4934, 0.3246, 0.5745], ["N", 0.6638, 0.6652, 0.5762], ["N", 0.8351, 1.0, 0.577], ["N", 0.6635, 0.1608, 0.5771], ["N", 0.8281, 0.4978, 0.5749], ["N", 0.9991, 0.8327, 0.5765], ["N", 0.9962, 0.3366, 0.5748], ["Ga", 0.1679, 0.667, 0.5354], ["Ga", 0.3335, 0.0002, 0.5353], ["Ga", 0.1639, 0.1662, 0.5363], ["Ga", 0.3326, 0.4996, 0.535], ["Ga", 0.5008, 0.8322, 0.5356], ["Ga", 0.4973, 0.3321, 0.5339], ["Ga", 0.666, 0.6675, 0.5354], ["Ga", 0.8341, 0.9993, 0.5361], ["Ga", 0.6666, 0.1636, 0.5347], ["Ga", 0.8345, 0.5014, 0.534], ["Ga", 0.0006, 0.8347, 0.5354], ["Ga", 0.9998, 0.3339, 0.5349], ["N", 0.0, 0.5, 0.5216], ["N", 0.1667, 0.8333, 0.5216], ["N", 0.0, 0.0, 0.5216], ["N", 0.1667, 0.3333, 0.5216], ["N", 0.3333, 0.6667, 0.5216], ["N", 0.3333, 0.1667, 0.5216], ["N", 0.5, 0.5, 0.5216], ["N", 0.6667, 0.8333, 0.5216], ["N", 0.5, 0.0, 0.5216], ["N", 0.6667, 0.3333, 0.5216], ["N", 0.8333, 0.6667, 0.5216], ["N", 0.8333, 0.1667, 0.5216], ["Ga", 0.0, 0.5, 0.4804], ["Ga", 0.1667, 0.8333, 0.4804], ["Ga", 0.0, 0.0, 0.4804], ["Ga", 0.1667, 0.3333, 0.4804], ["Ga", 0.3333, 0.6667, 0.4804], ["Ga", 0.3333, 0.1667, 0.4804], ["Ga", 0.5, 0.5, 0.4804], ["Ga", 0.6667, 0.8333, 0.4804], ["Ga", 0.5, 0.0, 0.4804], ["Ga", 0.6667, 0.3333, 0.4804], ["Ga", 0.8333, 0.6667, 0.4804], ["Ga", 0.8333, 0.1667, 0.4804], ["N", 0.1667, 0.6667, 0.467], ["N", 0.3333, 1.0, 0.467], ["N", 0.1667, 0.1667, 0.467], ["N", 0.3333, 0.5, 0.467], ["N", 0.5, 0.8333, 0.467], ["N", 0.5, 0.3333, 0.467], ["N", 0.6667, 0.6667, 0.467], ["N", 0.8333, 1.0, 0.467], ["N", 0.6667, 0.1667, 0.467], ["N", 0.8333, 0.5, 0.467], ["N", 0.0, 0.8333, 0.467], ["N", 1.0, 0.3333, 0.467], ["Ga", 0.1667, 0.6667, 0.4259], ["Ga", 0.3333, 1.0, 0.4259], ["Ga", 0.1667, 0.1667, 0.4259], ["Ga", 0.3333, 0.5, 0.4259], ["Ga", 0.5, 0.8333, 0.4259], ["Ga", 0.5, 0.3333, 0.4259], ["Ga", 0.6667, 0.6667, 0.4259], ["Ga", 0.8333, 1.0, 0.4259], ["Ga", 0.6667, 0.1667, 0.4259], ["Ga", 0.8333, 0.5, 0.4259], ["Ga", 0.0, 0.8333, 0.4259], ["Ga", 1.0, 0.3333, 0.4259], ["N", 0.0, 0.5, 0.4124], ["N", 0.1667, 0.8333, 0.4124], ["N", 0.0, 0.0, 0.4124], ["N", 0.1667, 0.3333, 0.4124], ["N", 0.3333, 0.6667, 0.4124], ["N", 0.3333, 0.1667, 0.4124], ["N", 0.5, 0.5, 0.4124], ["N", 0.6667, 0.8333, 0.4124], ["N", 0.5, 0.0, 0.4124], ["N", 0.6667, 0.3333, 0.4124], ["N", 0.8333, 0.6667, 0.4124], ["N", 0.8333, 0.1667, 0.4124], ["Ga", 0.0, 0.5, 0.3713], ["Ga", 0.1667, 0.8333, 0.3713], ["Ga", 0.0, 0.0, 0.3713], ["Ga", 0.1667, 0.3333, 0.3713], ["Ga", 0.3333, 0.6667, 0.3713], ["Ga", 0.3333, 0.1667, 0.3713], ["Ga", 0.5, 0.5, 0.3713], ["Ga", 0.6667, 0.8333, 0.3713], ["Ga", 0.5, 0.0, 0.3713], ["Ga", 0.6667, 0.3333, 0.3713], ["Ga", 0.8333, 0.6667, 0.3713], ["Ga", 0.8333, 0.1667, 0.3713], ["N", 0.1667, 0.6667, 0.3578], ["N", 0.3333, 1.0, 0.3578], ["N", 0.1667, 0.1667, 0.3578], ["N", 0.3333, 0.5, 0.3578], ["N", 0.5, 0.8333, 0.3578], ["N", 0.5, 0.3333, 0.3578], ["N", 0.6667, 0.6667, 0.3578], ["N", 0.8333, 1.0, 0.3578], ["N", 0.6667, 0.1667, 0.3578], ["N", 0.8333, 0.5, 0.3578], ["N", 0.0, 0.8333, 0.3578], ["N", 1.0, 0.3333, 0.3578], ["H", 0.3333, 1.0, 0.3364], ["H", 0.1667, 0.1667, 0.3364], ["H", 0.3333, 0.5, 0.3364], ["H", 0.5, 0.8333, 0.3364], ["H", 0.6667, 0.6667, 0.3364], ["H", 0.6667, 0.1667, 0.3364], ["H", 0.8333, 0.5, 0.3364], ["H", 0.0, 0.8333, 0.3364], ["H", 1.0, 0.3333, 0.3364], ["Ga", 0.0105, 0.5086, 0.9994], ["Ga", 0.1704, 0.8418, 0.9975], ["Ga", 0.0034, 0.0085, 0.9969], ["Ga", 0.1819, 0.338, 0.0008], ["Ga", 0.3443, 0.6759, 0.0006], ["Ga", 0.3345, 0.1669, 0.9995], ["Ga", 0.4839, 0.4883, 0.0005], ["Ga", 0.6637, 0.8346, 0.0015], ["Ga", 0.502, 0.0051, 0.0015], ["Ga", 0.6754, 0.335, 0.0029], ["Ga", 0.8356, 0.6675, 0.9996], ["Ga", 0.8307, 0.1625, 0.0005], ["N", 0.173, 0.6745, 0.0126], ["N", 0.333, 0.0008, 0.0151], ["N", 0.1686, 0.1667, 0.0138], ["N", 0.3347, 0.5088, 0.0161], ["N", 0.5047, 0.8411, 0.0151], ["N", 0.5055, 0.334, 0.0128], ["N", 0.6611, 0.6613, 0.0109], ["N", 0.8329, 0.9984, 0.0136], ["N", 0.6698, 0.1683, 0.0153], ["N", 0.8422, 0.5053, 0.014], ["N", 0.0011, 0.8384, 0.0115], ["N", 0.0057, 0.3349, 0.0102], ["Ga", 0.1681, 0.6689, 0.0539], ["Ga", 0.3326, 0.9995, 0.0548], ["Ga", 0.1665, 0.1655, 0.0544], ["Ga", 0.3334, 0.5015, 0.0558], ["Ga", 0.5002, 0.8344, 0.0553], ["Ga", 0.4999, 0.3326, 0.0545], ["Ga", 0.6657, 0.6655, 0.0538], ["Ga", 0.8339, 0.9998, 0.0544], ["Ga", 0.6663, 0.1658, 0.0555], ["Ga", 0.8353, 0.5015, 0.0548], ["Ga", 0.0015, 0.8353, 0.0533], ["Ga", 0.0011, 0.3339, 0.0537], ["N", 0.0, 0.5, 0.068], ["N", 0.1667, 0.8333, 0.068], ["N", 0.0, 0.0, 0.068], ["N", 0.1667, 0.3333, 0.068], ["N", 0.3333, 0.6667, 0.068], ["N", 0.3333, 0.1667, 0.068], ["N", 0.5, 0.5, 0.068], ["N", 0.6667, 0.8333, 0.068], ["N", 0.5, 0.0, 0.068], ["N", 0.6667, 0.3333, 0.068], ["N", 0.8333, 0.6667, 0.068], ["N", 0.8333, 0.1667, 0.068], ["Ga", 0.0, 0.5, 0.1092], ["Ga", 0.1667, 0.8333, 0.1092], ["Ga", 0.0, 0.0, 0.1092], ["Ga", 0.1667, 0.3333, 0.1092], ["Ga", 0.3333, 0.6667, 0.1092], ["Ga", 0.3333, 0.1667, 0.1092], ["Ga", 0.5, 0.5, 0.1092], ["Ga", 0.6667, 0.8333, 0.1092], ["Ga", 0.5, 0.0, 0.1092], ["Ga", 0.6667, 0.3333, 0.1092], ["Ga", 0.8333, 0.6667, 0.1092], ["Ga", 0.8333, 0.1667, 0.1092], ["N", 0.1667, 0.6667, 0.1226], ["N", 0.3333, 1.0, 0.1226], ["N", 0.1667, 0.1667, 0.1226], ["N", 0.3333, 0.5, 0.1226], ["N", 0.5, 0.8333, 0.1226], ["N", 0.5, 0.3333, 0.1226], ["N", 0.6667, 0.6667, 0.1226], ["N", 0.8333, 1.0, 0.1226], ["N", 0.6667, 0.1667, 0.1226], ["N", 0.8333, 0.5, 0.1226], ["N", 0.0, 0.8333, 0.1226], ["N", 1.0, 0.3333, 0.1226], ["Ga", 0.1667, 0.6667, 0.1637], ["Ga", 0.3333, 1.0, 0.1637], ["Ga", 0.1667, 0.1667, 0.1637], ["Ga", 0.3333, 0.5, 0.1637], ["Ga", 0.5, 0.8333, 0.1637], ["Ga", 0.5, 0.3333, 0.1637], ["Ga", 0.6667, 0.6667, 0.1637], ["Ga", 0.8333, 1.0, 0.1637], ["Ga", 0.6667, 0.1667, 0.1637], ["Ga", 0.8333, 0.5, 0.1637], ["Ga", 0.0, 0.8333, 0.1637], ["Ga", 1.0, 0.3333, 0.1637], ["N", 0.0, 0.5, 0.1772], ["N", 0.1667, 0.8333, 0.1772], ["N", 0.0, 0.0, 0.1772], ["N", 0.1667, 0.3333, 0.1772], ["N", 0.3333, 0.6667, 0.1772], ["N", 0.3333, 0.1667, 0.1772], ["N", 0.5, 0.5, 0.1772], ["N", 0.6667, 0.8333, 0.1772], ["N", 0.5, 0.0, 0.1772], ["N", 0.6667, 0.3333, 0.1772], ["N", 0.8333, 0.6667, 0.1772], ["N", 0.8333, 0.1667, 0.1772], ["Ga", 0.0, 0.5, 0.2183], ["Ga", 0.1667, 0.8333, 0.2183], ["Ga", 0.0, 0.0, 0.2183], ["Ga", 0.1667, 0.3333, 0.2183], ["Ga", 0.3333, 0.6667, 0.2183], ["Ga", 0.3333, 0.1667, 0.2183], ["Ga", 0.5, 0.5, 0.2183], ["Ga", 0.6667, 0.8333, 0.2183], ["Ga", 0.5, 0.0, 0.2183], ["Ga", 0.6667, 0.3333, 0.2183], ["Ga", 0.8333, 0.6667, 0.2183], ["Ga", 0.8333, 0.1667, 0.2183], ["N", 0.1667, 0.6667, 0.2318], ["N", 0.3333, 1.0, 0.2318], ["N", 0.1667, 0.1667, 0.2318], ["N", 0.3333, 0.5, 0.2318], ["N", 0.5, 0.8333, 0.2318], ["N", 0.5, 0.3333, 0.2318], ["N", 0.6667, 0.6667, 0.2318], ["N", 0.8333, 1.0, 0.2318], ["N", 0.6667, 0.1667, 0.2318], ["N", 0.8333, 0.5, 0.2318], ["N", 0.0, 0.8333, 0.2318], ["N", 1.0, 0.3333, 0.2318], ["H", 0.3333, 1.0, 0.2532], ["H", 0.1667, 0.1667, 0.2532], ["H", 0.3333, 0.5, 0.2532], ["H", 0.5, 0.8333, 0.2532], ["H", 0.6667, 0.6667, 0.2532], ["H", 0.6667, 0.1667, 0.2532], ["H", 0.8333, 0.5, 0.2532], ["H", 0.0, 0.8333, 0.2532], ["H", 1.0, 0.3333, 0.2532], ["N", 0.7699, 0.8128, 0.9142], ["N", 0.2892, 0.5106, 0.671], ["O", 0.481, 0.0206, 0.9635], ["N", 0.1228, 0.071, 0.8802], ["O", 0.7436, 0.3437, 0.9658], ["O", 0.6511, 0.0877, 0.7734], ["O", 0.4636, 0.3515, 0.6662], ["O", 0.8057, 0.2976, 0.9244], ["O", 0.736, 0.6634, 0.8131], ["O", 0.9971, 0.9496, 0.6334], ["Al", 0.5874, 0.9302, 0.7941], ["Al", 0.875, 0.7847, 0.834], ["O", 0.8312, 0.3112, 0.8237], ["B", 0.5817, 0.1386, 0.7573], ["B", 0.7641, 0.2439, 0.9507], ["B", 0.3588, 0.1265, 0.7468], ["O", 0.8659, 0.4395, 0.865], ["O", 0.852, 0.6899, 0.6813], ["Al", 0.3134, 0.8099, 0.6412], ["Al", 0.8186, 0.5159, 0.6887], ["Al", 0.7496, 0.9725, 0.8556], ["N", 0.9742, 0.0343, 0.9594], ["B", 0.8867, 0.4384, 0.8363], ["O", 0.7654, 0.8486, 0.6869], ["O", 0.6385, 0.8411, 0.9616], ["N", 0.2234, 0.8629, 0.9572], ["O", 0.6305, 0.3833, 0.8233], ["O", 0.1686, 0.7289, 0.843], ["Al", 0.79, 0.0572, 0.7527], ["N", 0.091, 0.2581, 0.8337], ["O", 0.8245, 0.6588, 0.6276], ["Al", 0.5313, 0.3061, 0.8519], ["Al", 0.6306, 0.9568, 0.648], ["B", 0.8271, 0.2205, 0.656], ["B", 0.2451, 0.0406, 0.7029], ["Al", 0.6412, 0.1075, 0.7069], ["O", 0.7816, 0.4549, 0.6541], ["N", 0.1626, 0.2751, 0.9338], ["B", 0.163, 0.3521, 0.9077], ["B", 0.0085, 0.3127, 0.6401], ["O", 0.8694, 0.7132, 0.8681], ["O", 0.197, 0.8618, 0.6282], ["O", 0.0385, 0.5498, 0.9588], ["O", 0.6669, 0.008, 0.8276], ["O", 0.5345, 0.6297, 0.7881], ["O", 0.0356, 0.821, 0.8222], ["Al", 0.9623, 0.9014, 0.8835], ["B", 0.2674, 0.1107, 0.88], ["N", 0.7102, 0.996, 0.7187], ["O", 0.4861, 0.9523, 0.6288], ["Al", 0.6995, 0.6641, 0.7011], ["N", 0.3593, 0.2495, 0.8658], ["N", 0.3105, 0.1612, 0.6301], ["B", 0.596, 0.6362, 0.8122], ["B", 0.2445, 0.5116, 0.6433], ["B", 0.5031, 0.7639, 0.9485], ["O", 0.3586, 0.1627, 0.6919], ["N", 0.1763, 0.5112, 0.8131], ["O", 0.5339, 0.6076, 0.8889], ["O", 0.8437, 0.6418, 0.9614], ["B", 0.8638, 0.5581, 0.6358], ["Al", 0.5973, 0.38, 0.7406], ["O", 0.2141, 0.7079, 0.7759], ["N", 0.3331, 0.6554, 0.6303], ["O", 0.4095, 0.8063, 0.8085], ["Al", 0.2035, 0.8879, 0.9153], ["O", 0.0281, 0.8417, 0.9135], ["N", 0.3205, 0.3578, 0.7062], ["B", 0.3794, 0.2915, 0.6904], ["O", 0.2442, 0.0242, 0.7315], ["O", 0.8408, 0.5645, 0.9142], ["N", 0.8716, 0.2042, 0.6284], ["O", 0.5296, 0.6226, 0.8375], ["N", 0.9332, 0.2316, 0.7459], ["B", 0.4307, 0.8801, 0.6894], ["O", 0.9413, 0.4801, 0.7658], ["B", 0.308, 0.3349, 0.9445], ["Al", 0.8033, 0.9569, 0.9404], ["Al", 0.2831, 0.6725, 0.8326], ["O", 0.6119, 0.4287, 0.8801], ["O", 0.0589, 0.3776, 0.9017], ["Al", 0.4435, 0.4095, 0.8924], ["O", 0.1751, 0.2736, 0.7477], ["O", 0.4615, 0.8041, 0.7626], ["N", 0.6629, 0.2419, 0.7352], ["Al", 0.5854, 0.7411, 0.7592], ["B", 0.2403, 0.4202, 0.6952], ["N", 0.1411, 0.3904, 0.6275], ["B", 0.6297, 0.7508, 0.9004], ["O", 0.4237, 0.3822, 0.9291], ["B", 0.0526, 0.7111, 0.8292], ["N", 0.1132, 0.3882, 0.7102], ["N", 0.4841, 0.4383, 0.6254], ["O", 0.3287, 0.1165, 0.9627], ["O", 0.9793, 0.5652, 0.624], ["B", 0.2967, 0.3016, 0.7348], ["O", 0.1509, 0.9624, 0.6831], ["O", 0.9148, 0.1157, 0.9199], ["O", 0.2665, 0.3911, 0.8882], ["O", 0.3045, 0.7987, 0.6771], ["O", 0.9103, 0.4343, 0.7065], ["B", 0.5128, 0.672, 0.8628], ["Al", 0.8634, 0.7249, 0.928], ["Al", 0.456, 0.6727, 0.6627], ["O", 0.3265, 0.3679, 0.9734], ["O", 0.7912, 0.1341, 0.872], ["B", 0.3507, 0.0053, 0.9602], ["Al", 0.7073, 0.1735, 0.8434], ["Al", 0.2152, 0.6921, 0.9476], ["O", 0.4633, 0.9975, 0.7031], ["N", 0.3282, 0.0307, 0.8917], ["Al", 0.7943, 0.5362, 0.8787], ["N", 0.3699, 0.6879, 0.9612], ["B", 0.0002, 0.389, 0.6946], ["Al", 0.1688, 0.9918, 0.6467], ["Al", 0.8616, 0.3497, 0.7428], ["O", 0.3809, 0.6786, 0.864], ["O", 0.8765, 0.9279, 0.851], ["N", 0.9581, 0.3266, 0.6676], ["N", 0.6935, 0.847, 0.632], ["O", 0.4424, 0.0845, 0.7614], ["B", 0.6772, 0.8949, 0.698], ["B", 0.0311, 0.1474, 0.9393], ["B", 0.3494, 0.7646, 0.7804], ["O", 0.673, 0.4854, 0.7094], ["N", 0.9416, 0.5674, 0.8189], ["N", 0.5422, 0.8458, 0.6808], ["O", 0.241, 0.7431, 0.9115], ["Al", 0.397, 0.7826, 0.8938], ["O", 0.5477, 0.154, 0.8596], ["O", 0.7193, 0.9041, 0.7755], ["O", 0.6266, 0.8163, 0.8733], ["Al", 0.8263, 0.8089, 0.6519], ["O", 0.7003, 0.1299, 0.6682], ["Al", 0.8913, 0.2423, 0.8996], ["Al", 0.1858, 0.2363, 0.8603], ["Al", 0.865, 0.4937, 0.9444], ["B", 0.4054, 0.2963, 0.6373], ["B", 0.1347, 0.3818, 0.8232], ["B", 0.4546, 0.0468, 0.8794], ["B", 0.5233, 0.4856, 0.6531], ["Al", 0.0691, 0.5554, 0.7898], ["O", 0.4972, 0.9554, 0.8854], ["O", 0.5767, 0.6049, 0.6679], ["O", 0.6077, 0.6836, 0.7279], ["N", 0.401, 0.2707, 0.7457], ["O", 0.7739, 0.1384, 0.9626], ["O", 0.6937, 0.4813, 0.7676], ["Al", 0.7551, 0.5077, 0.8007], ["O", 0.5173, 0.7713, 0.9191], ["B", 0.0714, 0.2947, 0.7356]]}, "definitions": "The barrier for holes is the channel's valence edge less the insulator's, and that for electrons is the insulator's conduction edge less the channel's. By our own rule, the glass's valence edge passes over one filled level for every 20 anions, which in oxides usually puts it 0.2 to 0.7 eV under the highest, and with nitrogen can put it further. Its conduction edge passes over up to as many empty levels that are spread over fewer than ten atoms.", "run_times": ["r²SCAN and HSE06 on the channel's crystal (4 atoms): 11 s on 16 vCPUs (Intel Xeon).", "melt, quench and vibrations of the glass with PET-MAD, 6 runs (134 atoms): 3,518 to 6,356 s each on 4 vCPUs (AMD EPYC).", "r²SCAN relaxation of the glass in the DFT code, 6 runs (134 atoms): 129 to 418 s each on 16 vCPUs (AMD EPYC, Intel Xeon).", "levels of the glass in the DFT code, once with HSE06 and twice with dielectric-dependent PBE0, 6 runs (134 atoms): 173 to 423 s each on 16 vCPUs (AMD EPYC, Intel Xeon).", "melt and quench of the insulator on the channel with PET-MAD, 10 runs (319 atoms): 717 to 1,908 s each on 16 vCPUs (AMD EPYC, Intel Xeon).", "r²SCAN relaxation of the stack in the DFT code, 10 runs (409 atoms): 470 to 1,843 s each on 16 vCPUs (AMD EPYC, Intel Xeon)."]}